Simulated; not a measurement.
{"formula": "Y2Au2Sn", "space_group": "P4/mbm", "property": "Mössbauer parameters", "of": {"nucleus": "119Sn"}, "method": {"name": "r²SCAN", "program": "dft", "known_error": "In our tests its isomer shifts missed 27 measured ones by 0.12 mm/s on average, and its splittings were typically a quarter off, and too large for tin(II)."}, "notes": ["The parameters are for atoms at rest. Velocities are for the γ ray of 23.87 keV. The splitting has the sign of eQVzz, for the excited level's tabulated quadrupole moment Q of −132 mb (Stone, IAEA, INDC(NDS)-0833, 2021).", "The isomer shift is against CaSnO₃ or SnO₂, from the density at the nucleus by a straight line that is fitted to the measured shifts of 27 sites. How well it ranks similar crystals hasn't been tested.", "Spin–orbit coupling is left out, which can move the gradients at and beside Au and Sn. In our tests it moved some heavy elements' by next to nothing, and Bi's in Bi₂Se₃ by over half."], "values": {"sites": {"Sn": {"isomer_shift_mm_per_s": 1.97, "quadrupole_splitting_mm_per_s": -0.25, "Vzz_1e21_V_per_m2": 3.07, "asymmetry": 0, "Vzz_axis": "along c"}}}, "structure": {"cell": {"a": 7.86, "c": 3.794}, "sites": [["Y", "4g", 0.1703, 0.6703, 0], ["Au", "4h", 0.3727, 0.8727, 0.5], ["Sn", "2b", 0, 0, 0.5]], "relaxed_in": "r²SCAN", "starting_structure": "a calculated one from the Open Quantum Materials Database"}, "ground_state": {"method": "r²SCAN", "program": "dft", "energy_above_hull_meV_per_atom": 40, "magnetic_order": "none"}, "notes_on_the_results": {"notes": ["By Löwdin's projections, Sn's valence shell holds 1.50 s and 3.08 p electrons, of which the p orbital along the axis of Vzz holds 0.96 electrons, and the two across it 1.06 each on average. These counts move charge from anions to cations, so they compare only between sites with like neighbours, and to about 0.03 electron. In our tests an imbalance of under 0.2 electron followed the gradient poorly. In a few test crystals an s electron was worth about +3.6 mm/s of shift, and a p electron −0.4."]}, "run_times": {"this_property": ["r²SCAN single point with electric field gradients (10 atoms, 1,782 k-points): 24 s on 16 vCPUs (Intel Xeon).", "r²SCAN single point with electric field gradients (10 atoms, 792 k-points): 65 s on 4 vCPUs (Intel Xeon).", "r²SCAN single point (10 atoms, 400 k-points): 59 s on 4 vCPUs (Intel Xeon).", "Together these used 15 vCPU-minutes."]}}